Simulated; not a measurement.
{"formula": "Rb3KAu2H6", "space_group": "P-3m1", "property": "spin–orbit splittings at the band edges", "method": {"name": "r²SCAN with spin–orbit coupling", "program": "dft", "known_error": "In our tests on 11 semiconductors with no atom heavier than tellurium, r²SCAN's split-off energies were typically 5% under the measured ones (in Carrier and Wei, arXiv:cond-mat/0403409), while its gaps are usually too narrow, and its spin splittings have had only one test against measurement (Sakano et al., arXiv:1205.3005)."}, "notes": ["The bands, and so the gap, were made self-consistent with spin–orbit coupling, with no atom moved.", "The crystal has an inversion, which with time reversal keeps every level twofold, so no band's spins are split.", "Coordinates of k are in the reciprocal axes of the conventional cell.", "The remaining notes are on the crystal's structure and ground state.", "The gap in r²SCAN is typically 20 to 30% too narrow, by our tests."], "values": {"r²SCAN_gap_without_the_coupling_eV": 2.21, "r²SCAN_gap_with_the_coupling_eV": 2.13, "valence_top_at": "Γ", "conduction_bottom_at": "near k = (0, 0, 0.17)", "valence_spin_splitting_meV": 0, "valence_spin_splitting_coefficient_α_eV_Å": 0, "conduction_spin_splitting_meV": 0, "conduction_spin_splitting_coefficient_α_eV_Å": 0}, "structure": {"cell": {"a": 6.435, "c": 7.525}, "sites": [["Rb", "1a", 0, 0, 0], ["Rb", "2d", "1/3", "2/3", 0.2766], ["K", "1b", 0, 0, 0.5], ["Au", "2d", "1/3", "2/3", 0.7378], ["H", "6i", 0.1796, 0.8204, 0.736]], "relaxed_in": "r²SCAN", "starting_structure": "a calculated one from the Alexandria database"}, "ground_state": {"method": "r²SCAN", "program": "dft", "energy_above_hull_meV_per_atom": 46, "magnetic_order": "none"}, "notes_on_the_results": {"notes": ["Without the coupling, neither edge is a threefold level that lies clear of the other bands, so no split-off energy is given."]}, "run_times": {"this_property": ["r²SCAN+SOC single point with band energies (12 atoms, 36 k-points, with a search for the band edges over many further k-points): 10 s on 16 vCPUs (Intel Xeon)."]}}